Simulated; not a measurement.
{"formula": "BiSb3Te6", "space_group": "R-3m", "property": "point defect", "of": {"defect": "Te on Sb's site"}, "method": {"name": "r²SCAN+rVV10 supercell at one k-point, searched from several starting structures in PBEsol, corrected for its size, and set against HSE06's band edges", "program": "VASP 6.6.1, with our DFT code for the band edges and the permittivity, and pydefect 0.10.1 for the correction", "known_error": "This sort of defect wasn't checked systematically, but donors' levels deeper than 0.1 eV were 0.4 eV from measured ones on average, and anion vacancies' 0.6 eV; formation energies were 0.5 eV off for Schottky and Frenkel pairs, nearly all in halides, and a like calculation of neutral oxygen vacancies was 0.8 eV off."}, "notes": ["Charges from +1 to −1 were calculated, in a supercell of 60 atoms whose images lie 11.5 Å apart. There, at one mean-value k-point, away from Γ, VASP relaxed nine defect structures with PBEsol, and then, with r²SCAN+rVV10, the best at each charge that the defect held. A relaxation stops, often at its first step in the second functional, once it is predicted to gain under 4 meV more in the first or 8 meV in the second, and that gain is counted. One that runs out of steps may have up to 50 meV left. The size correction (after Kumagai and Oba) uses a static permittivity of 26 to 154 by axis, from our DFT code's perturbation theory with r²SCAN. That functional gives this crystal a direct gap of only 0.39 eV, so the permittivity is a rough one, from a coarse k-mesh that avoids the points of high symmetry.", "Only the nearest neighbours are listed, so longer bonds may be left out.", "The remaining notes are on the crystal's structure and ground state.", "The ground state's band edges weren't searched for again with spin–orbit coupling, so its gap with that may be too wide. The ground state's two gaps alone don't show whether spin–orbit coupling has inverted the bands.", "Without spin–orbit coupling, the gap in r²SCAN+rVV10 of a compound of Pb, Bi or Po can be far wider than the real one, as it is in PbTe and Bi₂Te₃.", "With spin–orbit coupling a gap in r²SCAN+rVV10 is usually too narrow, unless the bands are inverted, so it needn't be nearer the real one than the gap without."], "structure": {"cell": {"a": 8.628, "c": 31.106}, "sites": [["Bi", "6c", 0, 0, 0.3984], ["Sb", "18h", 0.1659, 0.8341, 0.9363], ["Te", "3a", 0, 0, 0], ["Te", "6c", 0, 0, 0.2162], ["Te", "9e", 0.5, 0, 0], ["Te", "18h", 0.1621, 0.8379, 0.1192]], "relaxed_in": "r²SCAN+rVV10", "starting_structure": "an ordered model of a disordered alloy, made by putting other elements into a structure from the Materials Project or the Crystallography Open Database and relaxing it with the learned potential PET-OMat"}, "values": {"host_band_gap_eV": 0.52, "stable_charges": [1, -1], "further_charges_may_be_stable": true, "transition_levels": [{"charges": "+1/-1", "above_valence_band_eV": 0.37, "below_conduction_band_eV": 0.15}], "formation_energy_with_fermi_level_at_valence_band_top_eV": {"+1": 0.4, "0": 0.77, "-1": 1.13}, "formation_energy_with_fermi_level_in_mid_gap_eV": 0.66, "growth_for_these_energies": {"favours_the_defect": "most", "chemical_potentials_from_elements_at_0_K_eV": {"Te": 0.0, "Sb": -0.33}, "in_equilibrium_with": ["elemental Te", "solid Bi₂Te₃ from the Materials Project"]}, "opposite_growth": {"chemical_potentials_from_elements_at_0_K_eV": {"Te": -0.22, "Sb": 0.0}, "in_equilibrium_with": ["elemental Sb", "solid Bi₂Te₃ from the Materials Project"], "adds_to_formation_energy_eV": 0.56}, "capture_of_a_carrier": {"charge_before": -1, "captures": "hole", "zero_phonon_line_eV": 0.36, "relaxation_energy_eV": 0.11, "mean_phonon_energy_meV": 11, "huang_rhys_factor": 10.5, "classical_barrier_to_nonradiative_capture_eV": 0.13, "emission_peak_if_radiative_eV": 0.25, "emission_width_at_300_K_eV": 0.18}}, "ground_state": {"method": "r²SCAN+rVV10", "program": "our DFT code", "energy_above_hull_meV_per_atom": 0, "magnetic_order": "none"}, "notes_on_the_results": {"notes": ["Aligned by the mean electrostatic potential, HSE06's valence-band top lies 0.12 eV below r²SCAN+rVV10's, and its conduction-band bottom 0.04 eV above r²SCAN+rVV10's, whose gap is 0.36 eV with the supercell's settings. These values leave out spin–orbit coupling, which narrows the ground state's gap by 0.20 eV. Unless it is said below, a deep level stays put while those edges move, so its depth changes by that edge's shift.", "The level (+1/−1) takes more than one electron at once, but there the charge 0 lies 0.01 eV higher, so near that a negative U isn't shown.", "At a charge of +1, it has 6 Te at 3.02 to 3.17 Å, where Sb had 6 Te at 3.00 to 3.19 Å. At a charge of −1, it has 5 Te at 2.94 to 3.36 Å, where Sb had 6 Te at 3.00 to 3.19 Å.", "At a charge of −1 the defect can capture a hole from the valence-band top, which frees 0.36 eV. The atoms then move, by 3.5 amu^½ Å in mass-weighted distance, and give 0.11 eV to phonons, so the emission peaks at 0.25 eV. Of that relaxation, 0.03 eV is the correction for the cell's size, mostly for the ions' polarisation beyond it. The motion and its forces are only those within the cell. By the forces that set off that motion, the phonons' mean energy is 11 meV, and so the Huang–Rhys factor is 10. That makes the band 0.08 eV wide at half its height in the cold, and 0.18 eV at 300 K. The two states' parabolas cross 0.13 eV up, which is the classical barrier to capture without light. Any error in HSE06's gap passes into these energies. This capture is at the level (0/−1), 0.36 eV above the valence-band top and 0.16 eV below the conduction-band bottom. That isn't among the levels above, since the state at a charge of 0 misses being stable by 0.01 eV where it comes nearest. In that state, with one unpaired electron and 55% of the atoms' spin on two Te, it has 6 Te at 2.96 to 3.38 Å, where Sb had 6 Te at 3.00 to 3.19 Å. Stiff modes rule the phonons' mean energy, so the Huang–Rhys factor is a lower bound. In our tests in GaN, this method's emission peaks were 0.15 to 0.9 eV too low."]}, "run_times": {"this_property": ["Our DFT code, r²SCAN single point (20 atoms, 16 k-points): 11 s on 4 vCPUs (AMD EPYC).", "Our DFT code, r²SCAN single point (20 atoms, 108 k-points): 8 s on 16 vCPUs (AMD EPYC).", "Our DFT code, r²SCAN single point with band energies, 3 runs (20 atoms, 49 k-points): from 10 s (bands at 14 k-points) to 16 s (bands at 39 k-points) on 16 vCPUs (AMD EPYC), summing to 37 s.", "Our DFT code, r²SCAN single point with band energies (20 atoms, 36 k-points, bands at 4 k-points): 14 s on 4 vCPUs (AMD EPYC).", "Our DFT code, HSE06 single point with band energies (20 atoms, 25 k-points, bands at 5 k-points): 3.6 min on 32 vCPUs (AMD EPYC).", "Our DFT code, r²SCAN DFPT permittivity and Born charges with their ground state (20 atoms, 16 k-points): 5.5 min on 16 vCPUs (AMD EPYC).", "Our DFT code, r²SCAN DFPT Γ-point phonons with their ground state (20 atoms, 16 k-points): 32 min on 16 vCPUs (AMD EPYC).", "pydefect, finite-size charge corrections, 9 runs: 2 to 3 s each on 4 vCPUs (Intel Xeon), summing to 20 s.", "Its runs, timed or not, include those on the perfect crystal, and any on an element, but not those behind its hull of competing phases."]}}